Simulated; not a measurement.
{"material": "amorphous SiO₂/largely crystalline HfO₂ with an oxide layer of 75% Tb and 25% Mg", "family": "dipole layers between amorphous silica and largely crystalline hafnia", "design": {"dopant": "Tb", "codopant": "Mg", "share": 25}, "added_cations_1e14_per_cm2": {"Mg": 1.81, "Tb": 5.44}, "method": "Learned potentials made this structure. NEP89 quenched the two films, and PET-MAD relaxed them, and then, with every mass set to 25 u, melted the middle of the stack at 5000 K, held it at 3200 K for 4.5 ps, cooled it to 1400 K in 9 ps and then to 100 K, and relaxed it. r²SCAN in our DFT code at 500 eV (PAW, Γ point, dipole correction) then relaxed it for up to 12 steps, towards 0.12 eV/Å. Atoms tagged 0 stayed where the potentials put them, and those tagged 2 moved as one body. The undoped stacks' and crystalline oxides' values were calculated beforehand in our DFT code, with the same PAW files. A threshold shift is the vacuum step of a blank, which is the same stack with a layer of HfO₂, less this stack's. The learned potential is poor for open 4f shells, so it melted Y in place of Tb, and only the DFT relaxation tells the two apart. There Tb is trivalent, with its 4f electrons held in the core, so their levels are left out of the gap.", "check_against_measurements": "This method missed its check: for six elements, differences between mean shifts were 0.32 V off, where 0.25 was allowed and predicting no change gives 0.44. That supports a large change's direction, and not its size. The other quantities are unchecked. No measured shift was compared for Tb.", "limits": "There is no silicon channel, gate metal or fixed charge, and the layer was put at the interface by hand. The potentials have no explicit long-range electrostatics. PET-MAD's energies favour large dipoles more than r²SCAN's do, so it probably exaggerates differences between layers. The slab's free faces can set its gap. The melt's height is fixed by an assumed volume for each oxide, which the added thickness mostly repeats.", "note": "This is one small glass. Its step scatters from glass to glass by 0.6 to 1.2 V, depending on the layer, so only the mean of many is a prediction. A state's shares are as our DFT code divides it among the atoms, and another division would give other shares.", "caution": "Some of these results are doubtful; see the notes after them.", "zero_of_the_shifts": "The blank only adds HfO₂ to HfO₂, which should shift nothing, yet its vacuum step lies 0.26 ± 0.05 V from that of the stack with no layer, for an unknown cause. So the zero of these shifts is unsure by about that much, and those from the blank were mostly more negative than the measured ones.", "threshold_shift_of_all_cells_V": {"mean": -0.389, "standard_error": 0.071, "cells": 128, "mean_from_the_stack_with_no_layer": -0.124}, "r2SCAN": {"vacuum_step_hafnia_less_silica_eV": -1.046, "slab_gap_eV": 4.339, "highest_filled_state_shares": {"Si": 0.01, "O": 0.95, "Hf": 0.02, "Mg": 0.0, "Tb": 0.02}, "lowest_empty_state_shares": {"Si": 0.0, "O": 0.48, "Hf": 0.51, "Mg": 0.0, "Tb": 0.01}, "threshold_shift_V": -0.494, "largest_force_left_eV_per_angstrom": 0.088, "dopants": {"Mg": {"effective_coordination_number": 4.56, "oxygen_bond_angstrom": 2.026, "share_of_its_oxygens_on_Si": 0.4, "share_of_its_oxygens_on_Hf": 0.6}, "Tb": {"effective_coordination_number": 5.29, "oxygen_bond_angstrom": 2.294, "share_of_its_oxygens_on_Si": 0.35, "share_of_its_oxygens_on_Hf": 0.77}}, "Si_O_Si_bridges": 43, "oxygens_on_one_Si": 11, "O_O_bonds": 0}, "structure_from_the_learned_potentials": {"cell_angstrom": [10.5, 10.5, 30.0], "elements": "Si O Si O O O O Si Si Si O Si Si O O O O O Si O O O Si Si O O Si O O Si Si O Si O O O O O Si O O Si O O O O O Si Si O O O O Si Si O O O O O O Si Si O O O O Si O Si O O O Hf Hf O Hf Hf O Hf Hf O O O O O O O O O Hf Hf Hf O O O O O O O Hf Hf Hf Hf O O O O Hf O O O Hf O O Hf O O O O O Hf O O O O O Hf O O O O Hf O Hf Hf Hf Hf O O O O O Hf Mg Tb Tb O O O O O O O Tb Tb O O Mg O Tb O Tb", "tags": "1111100100001101100111010101011000010011100001010010110000011100101110112221112112112111112221111212111212121111121222121121221211121111121112211111111111111111111", "positions_angstrom": [[6.479, 6.96, 10.125], [3.456, 3.921, 16.594], [1.865, 4.388, 10.996], [3.048, 0.764, 12.43], [7.246, 0.338, 10.247], [4.228, 0.771, 6.421], [3.615, 0.023, 8.775], [9.95, 5.996, 10.443], [8.544, 1.323, 6.537], [1.654, 8.799, 7.041], [7.317, 7.693, 6.518], [6.32, 3.353, 6.573], [6.273, 8.965, 15.031], [7.057, 3.107, 10.459], [10.498, 6.438, 8.962], [6.78, 8.38, 13.625], [6.82, 5.804, 11.229], [3.289, 8.769, 6.872], [4.272, 9.977, 7.39], [6.765, 8.404, 10.812], [0.308, 1.105, 12.529], [9.39, 7.083, 11.477], [1.027, 1.058, 6.252], [5.716, 2.9, 9.601], [3.034, 5.487, 8.438], [4.747, 1.898, 10.461], [7.544, 6.204, 7.16], [0.817, 5.588, 11.349], [8.376, 9.32, 8.401], [4.618, 1.389, 12.033], [7.656, 4.383, 11.212], [3.107, 3.1, 7.547], [0.102, 6.146, 7.382], [7.594, 2.522, 5.988], [7.888, 10.376, 6.121], [9.298, 9.935, 18.369], [9.104, 5.886, 6.853], [1.35, 9.315, 8.583], [1.711, 1.522, 11.814], [9.816, 10.472, 10.309], [9.048, 4.663, 10.405], [2.081, 4.222, 8.082], [1.308, 1.248, 7.858], [0.946, 4.78, 7.075], [2.177, 1.953, 5.474], [0.585, 9.205, 12.501], [8.712, 1.345, 8.181], [6.984, 9.864, 11.572], [7.343, 9.203, 7.121], [6.665, 4.953, 6.58], [4.572, 2.668, 12.985], [1.139, 9.95, 5.994], [5.684, 0.149, 12.24], [4.06, 5.557, 9.681], [8.544, 0.18, 9.305], [5.803, 9.532, 7.513], [6.145, 2.661, 8.051], [0.892, 7.412, 6.732], [7.179, 6.339, 8.739], [8.426, 10.032, 12.397], [1.468, 3.806, 9.533], [9.98, 10.249, 11.932], [2.012, 0.276, 8.969], [4.918, 3.121, 5.736], [3.252, 5.211, 11.057], [10.025, 1.533, 5.892], [1.715, 1.01, 10.321], [0.542, 5.253, 14.861], [5.072, 4.358, 9.492], [3.613, 2.255, 6.247], [4.868, 6.942, 9.814], [5.795, 7.686, 15.985], [2.101, 9.603, 22.677], [9.107, 7.931, 23.808], [0.368, 5.495, 22.199], [4.941, 9.731, 18.08], [9.134, 2.546, 21.612], [9.058, 0.51, 16.514], [9.116, 4.505, 22.705], [3.565, 3.326, 14.702], [5.639, 7.744, 20.079], [7.358, 6.686, 23.935], [7.742, 4.028, 12.758], [7.382, 1.082, 21.464], [5.605, 1.539, 23.382], [2.09, 1.76, 19.574], [3.834, 6.272, 20.339], [8.828, 4.347, 18.176], [1.767, 4.143, 18.547], [2.099, 9.798, 18.933], [3.848, 0.204, 23.214], [7.349, 0.203, 23.226], [5.604, 7.94, 23.801], [5.745, 2.779, 15.233], [3.864, 3.621, 21.038], [2.61, 7.191, 18.161], [0.358, 1.044, 21.39], [3.86, 9.126, 24.518], [7.293, 8.943, 19.972], [9.108, 1.535, 23.398], [4.091, 8.356, 16.94], [2.122, 2.461, 17.453], [3.804, 0.385, 19.424], [3.868, 5.498, 22.198], [4.825, 9.8, 15.228], [2.107, 1.539, 23.38], [7.369, 6.363, 20.266], [2.096, 7.032, 22.001], [7.364, 3.127, 18.848], [3.857, 1.096, 21.399], [0.571, 5.592, 16.499], [8.738, 2.085, 15.405], [2.104, 2.628, 21.556], [5.618, 4.512, 22.695], [0.419, 6.195, 20.214], [0.347, 0.201, 23.225], [5.598, 7.032, 21.995], [3.857, 6.684, 23.938], [2.495, 1.784, 15.28], [0.353, 9.121, 24.526], [10.406, 9.934, 15.463], [0.335, 0.381, 19.37], [7.347, 9.124, 24.526], [0.448, 6.811, 14.266], [2.117, 4.509, 22.696], [0.358, 6.68, 23.944], [7.36, 3.605, 20.946], [7.373, 5.496, 22.197], [0.353, 3.601, 21.144], [7.429, 1.431, 17.719], [6.05, 4.378, 18.14], [5.606, 9.604, 22.666], [0.072, 5.209, 18.444], [0.272, 8.879, 20.315], [7.604, 3.486, 14.66], [9.041, 7.849, 20.044], [5.588, 2.534, 21.57], [2.104, 7.935, 23.806], [1.858, 3.119, 11.976], [7.127, 5.272, 15.297], [9.45, 7.028, 18.255], [9.11, 7.028, 22.0], [9.101, 9.599, 22.68], [2.188, 7.929, 20.017], [0.597, 7.318, 12.447], [7.298, 6.272, 17.194], [5.616, 1.004, 16.51], [7.301, 10.025, 15.795], [9.614, 4.637, 14.451], [5.71, 1.774, 19.658], [3.77, 1.435, 17.675], [5.285, 6.979, 18.255], [0.389, 1.384, 17.478], [8.64, 7.428, 15.771], [8.236, 6.638, 13.884], [3.941, 5.114, 18.457], [1.934, 4.539, 14.385], [2.392, 8.699, 15.848], [7.586, 0.346, 19.514], [9.082, 1.844, 19.702], [0.146, 7.901, 16.375], [3.974, 8.93, 20.396], [1.829, 10.261, 14.521]]}, "structure_after_r2SCAN": {"cell_angstrom": [10.5, 10.5, 30.0], "elements": "Si O Si O O O O Si Si Si O Si Si O O O O O Si O O O Si Si O O Si O O Si Si O Si O O O O O Si O O Si O O O O O Si Si O O O O Si Si O O O O O O Si Si O O O O Si O Si O O O Hf Hf O Hf Hf O Hf Hf O O O O O O O O O Hf Hf Hf O O O O O O O Hf Hf Hf Hf O O O O Hf O O O Hf O O Hf O O O O O Hf O O O O O Hf O O O O Hf O Hf Hf Hf Hf O O O O O Hf Mg Tb Tb O O O O O O O Tb Tb O O Mg O Tb O Tb", "tags": "1111100100001101100111010101011000010011100001010010110000011100101110112221112112112111112221111212111212121111121222121121221211121111121112211111111111111111111", "positions_angstrom": [[6.494, 6.971, 10.116], [3.717, 3.971, 16.404], [1.906, 4.408, 10.987], [3.17, 0.812, 12.375], [7.34, 0.269, 10.356], [4.228, 0.771, 6.421], [3.615, 0.023, 8.775], [9.971, 5.997, 10.433], [8.544, 1.323, 6.537], [1.654, 8.799, 7.041], [7.317, 7.693, 6.518], [6.32, 3.353, 6.573], [6.424, 9.178, 14.786], [7.06, 3.109, 10.449], [10.498, 6.438, 8.962], [6.838, 8.693, 13.284], [6.83, 5.801, 11.216], [3.289, 8.769, 6.872], [4.272, 9.977, 7.39], [6.836, 8.384, 10.78], [0.417, 1.146, 12.491], [9.466, 7.103, 11.477], [1.027, 1.058, 6.252], [5.725, 2.915, 9.584], [3.034, 5.487, 8.438], [4.772, 1.872, 10.379], [7.544, 6.204, 7.16], [0.825, 5.57, 11.331], [8.376, 9.32, 8.401], [4.738, 1.419, 11.962], [7.683, 4.399, 11.146], [3.107, 3.1, 7.547], [0.102, 6.146, 7.382], [7.594, 2.522, 5.988], [7.888, 10.376, 6.121], [9.574, 9.984, 18.111], [9.104, 5.886, 6.853], [1.35, 9.315, 8.583], [1.814, 1.565, 11.786], [9.91, 10.54, 10.212], [9.046, 4.695, 10.312], [2.081, 4.222, 8.082], [1.308, 1.248, 7.858], [0.946, 4.78, 7.075], [2.177, 1.953, 5.474], [0.835, 9.276, 12.237], [8.712, 1.345, 8.181], [7.093, 9.754, 11.75], [7.343, 9.203, 7.121], [6.665, 4.953, 6.58], [4.711, 2.755, 12.835], [1.139, 9.95, 5.994], [5.795, 0.231, 12.261], [4.077, 5.579, 9.664], [8.544, 0.18, 9.305], [5.803, 9.532, 7.513], [6.145, 2.661, 8.051], [0.892, 7.412, 6.732], [7.179, 6.339, 8.739], [8.656, 10.015, 12.387], [1.493, 3.804, 9.538], [10.143, 10.295, 11.818], [2.012, 0.276, 8.969], [4.918, 3.121, 5.736], [3.27, 5.267, 11.044], [10.025, 1.533, 5.892], [1.797, 1.08, 10.293], [0.78, 5.433, 14.678], [5.081, 4.374, 9.484], [3.613, 2.255, 6.247], [4.883, 6.962, 9.794], [6.043, 7.836, 15.674], [2.386, 9.643, 22.461], [9.392, 7.972, 23.591], [0.653, 5.535, 21.983], [5.218, 9.801, 17.889], [9.422, 2.586, 21.408], [9.316, 0.614, 16.288], [9.401, 4.545, 22.488], [3.731, 3.45, 14.505], [5.904, 7.794, 19.871], [7.642, 6.726, 23.719], [7.923, 4.06, 12.67], [7.652, 1.133, 21.249], [5.89, 1.579, 23.165], [2.346, 1.825, 19.37], [4.146, 6.346, 20.135], [9.117, 4.399, 17.969], [2.017, 4.217, 18.335], [2.366, 9.855, 18.751], [4.133, 0.244, 22.998], [7.634, 0.243, 23.01], [5.889, 7.98, 23.584], [5.992, 2.888, 15.044], [4.145, 3.679, 20.804], [2.901, 7.255, 17.987], [0.638, 1.096, 21.182], [4.144, 9.166, 24.301], [7.568, 8.994, 19.768], [9.392, 1.575, 23.181], [4.353, 8.442, 16.745], [2.356, 2.524, 17.253], [4.067, 0.446, 19.227], [4.152, 5.538, 21.981], [4.977, 9.965, 15.067], [2.391, 1.579, 23.163], [7.642, 6.41, 20.037], [2.381, 7.073, 21.784], [7.651, 3.202, 18.647], [4.131, 1.16, 21.193], [0.812, 5.714, 16.314], [9.051, 2.239, 15.266], [2.384, 2.676, 21.346], [5.903, 4.552, 22.478], [0.686, 6.262, 20.004], [0.631, 0.241, 23.008], [5.883, 7.072, 21.779], [4.142, 6.724, 23.722], [2.652, 1.919, 15.099], [0.638, 9.161, 24.31], [10.645, 10.036, 15.242], [0.586, 0.441, 19.158], [7.632, 9.164, 24.31], [0.7, 6.996, 14.123], [2.402, 4.549, 22.48], [0.643, 6.721, 23.728], [7.645, 3.657, 20.732], [7.657, 5.536, 21.981], [0.633, 3.651, 20.93], [7.711, 1.507, 17.52], [6.328, 4.429, 17.931], [5.891, 9.644, 22.449], [0.339, 5.285, 18.237], [0.525, 8.946, 20.11], [7.829, 3.582, 14.557], [9.311, 7.899, 19.851], [5.866, 2.575, 21.359], [2.388, 7.975, 23.59], [1.966, 3.153, 11.98], [7.366, 5.387, 15.151], [9.691, 7.093, 18.054], [9.395, 7.068, 21.783], [9.386, 9.639, 22.464], [2.463, 7.999, 19.818], [0.792, 7.407, 12.277], [7.573, 6.407, 17.027], [5.847, 1.152, 16.357], [7.499, 10.199, 15.508], [9.844, 4.842, 14.258], [5.97, 1.816, 19.435], [3.974, 1.464, 17.469], [5.564, 7.064, 18.008], [0.639, 1.445, 17.279], [8.842, 7.609, 15.56], [8.46, 6.712, 13.711], [4.214, 5.171, 18.252], [2.17, 4.728, 14.197], [2.621, 8.779, 15.741], [7.835, 0.398, 19.292], [9.365, 1.877, 19.498], [0.374, 8.048, 16.236], [4.259, 8.997, 20.199], [2.11, 10.332, 14.365]]}, "notes_on_the_results": {"known_limit": "Where our DFT code holds a lanthanide's 4f shell in the core, it uses pslibrary's PAW files with an added f projector. That projector was set by agreement with VASP, so a repeat in VASP isn't wholly independent. "}, "run_times": ["melt and quench of 2 cells with the learned potential PET-MAD, 64 runs (163 atoms): 2,876 to 5,284 s each on 4 vCPUs (AMD EPYC, Intel Xeon).", "r²SCAN relaxation in our DFT code, 128 runs (163 atoms): 132 to 1,214 s each on 16 vCPUs (AMD EPYC, Intel Xeon).", "HSE06 single point in our DFT code, 4 runs (163 atoms): 536 to 1,090 s each on 16 vCPUs (AMD EPYC, Intel Xeon)."]}